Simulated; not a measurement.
{"formula": "LiScO2", "space_group": "I4_1/amd", "property": "point defect", "of": {"defect": "interstitial O"}, "method": {"name": "r²SCAN supercell at one k-point, searched from several starting structures in PBEsol, relaxed in VASP, given its energies by single points in our DFT code, corrected for its size, and set against HSE06's band edges", "program": "VASP 6.6.1 for the supercells' structures, with our DFT code for their energies, our DFT code for the band edges and the permittivity, and pydefect 0.10.1 for the correction", "known_error": "This sort of defect wasn't checked systematically, but donors' levels deeper than 0.1 eV were 0.4 eV from measured ones on average, and anion vacancies' 0.6 eV; formation energies were 0.5 eV off for Schottky and Frenkel pairs, nearly all in halides, and a like calculation of neutral oxygen vacancies was 0.8 eV off. All those tests but the oxygen vacancies' had VASP's energies for the supercells, and not our DFT code's. The cells weren't relaxed again in our DFT code, which would usually change the energies only slightly. A capture's relaxation and emission peak are more sensitive to that."}, "notes": ["Charges from +2 to −2 were calculated, in a supercell of 96 atoms whose images lie 10.0 Å apart. There, at one mean-value k-point, away from Γ, VASP relaxed 18 defect structures with PBEsol, and then, with r²SCAN, the best at each charge that the defect held. A relaxation stops, often at its first step in the second functional, once it is predicted to gain under 4 meV more in the first or 8 meV in the second, and that gain is counted. One that runs out of steps may have up to 50 meV left. The size correction (after Kumagai and Oba) uses a static permittivity of 17 to 35 by axis.", "The remaining notes are on the crystal's structure and ground state.", "The gap in r²SCAN is typically 20 to 30% too narrow, by our tests."], "caution": "Some of these results are doubtful; see the notes after them.", "values": {"host_band_gap_eV": 5.75, "stable_charges": [2, 1, 0, -2], "transition_levels": [{"charges": "+2/+1", "above_valence_band_eV": 0.47, "below_conduction_band_eV": 5.28}, {"charges": "+1/0", "above_valence_band_eV": 0.91, "below_conduction_band_eV": 4.84}, {"charges": "0/-2", "above_valence_band_eV": 3.27, "below_conduction_band_eV": 2.49}], "formation_energy_with_fermi_level_at_valence_band_top_eV": {"+2": 1.07, "+1": 1.54, "0": 2.46, "-1": 5.85, "-2": 8.99}, "formation_energy_with_fermi_level_in_mid_gap_eV": 2.46, "growth_for_these_energies": {"favours_the_defect": "most", "chemical_potentials_from_elements_at_0_K_eV": {"O": -1.1}, "in_equilibrium_with": ["O₂ gas at 1000 K and 1 bar"]}, "opposite_growth": {"chemical_potentials_from_elements_at_0_K_eV": {"O": -6.5}, "in_equilibrium_with": ["elemental Li", "elemental Sc"], "adds_to_formation_energy_eV": 5.39}, "unpaired_electrons": {"+2": 2, "+1": 1, "0": 0, "-2": 0}, "capture_of_a_carrier": {"charge_before": -2, "captures": "hole", "zero_phonon_line_eV": 3.14, "relaxation_energy_eV": 1.75, "mean_phonon_energy_meV": null, "huang_rhys_factor": null, "classical_barrier_to_nonradiative_capture_eV": null, "emission_peak_if_radiative_eV": 1.39, "emission_width_at_300_K_eV": 0.82}}, "structure": {"origin_choice": 2, "cell": {"a": 4.18, "c": 9.277}, "sites": [["Li", "4a", 0, 0.75, 0.125], ["Sc", "4b", 0, 0.25, 0.375], ["O", "8e", 0, 0.25, 0.1461]], "relaxed_in": "r²SCAN", "starting_structure": "a calculated one from the Materials Project"}, "ground_state": {"method": "r²SCAN", "program": "our DFT code", "energy_above_hull_meV_per_atom": 0, "magnetic_order": "none"}, "notes_on_the_results": {"notes": ["Aligned by the mean electrostatic potential, HSE06's valence-band top lies 0.72 eV below r²SCAN's, and its conduction-band bottom 0.49 eV above r²SCAN's, whose gap is 4.55 eV with the supercell's settings. Unless it is said below, a deep level stays put while those edges move, so its depth changes by that edge's shift.", "The formation energies and levels are from single points in our DFT code with r²SCAN, at the same k-point, on the structures that VASP relaxed: the perfect cell's and the defect's at charges of +2, +1, 0, −1 and −2. The elements' energies are our DFT code's too, as the chemical potentials are. The structures, the spins, the orbitals that decide which states count and the relaxation that follows a capture are VASP's. So are r²SCAN's own gap and band edges above, and the energy by which the perfect crystal traps a carrier, which therefore compares only roughly with the energies here.", "The level (0/−2) takes more than one electron at once (negative U), and there the charge −1 lies 0.13 eV higher.", "At a charge of −2, it has 2 Li at 1.83 Å and 2 Sc at 2.04 Å. At a charge of 0, it has 1 O at 1.49 Å, and one O atom has moved 0.7 Å away from it. At a charge of +1, with one unpaired electron and 48% of the atoms' spin on two O, it has 1 O at 1.42 Å. At a charge of +2, with two unpaired electrons and 43% of the atoms' spin on two O, it has 1 O at 1.35 Å.", "From its element at 0 K, whatever else that would form, it costs 1.10 eV less.", "At a charge of −2 the defect can capture a hole from the valence-band top, which frees 3.14 eV. The atoms then move, and give 1.75 eV to phonons, so the emission peaks at 1.39 eV. Of that relaxation, 0.37 eV is the correction for the cell's size, mostly for the ions' polarisation beyond it. The motion and its forces are only those within the cell. By the forces that set off that motion, the phonons' mean energy is 54 meV, and so the Huang–Rhys factor is 32. That makes the band 0.72 eV wide at half its height in the cold, and 0.82 eV at 300 K. The two states' parabolas cross 0.28 eV up, which is the classical barrier to capture without light. Any error in HSE06's gap passes into these energies. This capture is at the level (−1/−2), 3.14 eV above the valence-band top and 2.62 eV below the conduction-band bottom. That isn't among the levels above, since the state at a charge of −1 misses being stable by 0.13 eV where it comes nearest. In that state, with one unpaired electron and 87% of the atoms' spin on two O, it has 2 Li at 1.82 to 1.88 Å, 1 O at 2.00 Å and 2 Sc at 2.13 Å, and one O atom has moved 0.9 Å away from it. The atoms' path between the two charges isn't known, so the phonons' energy, the Huang–Rhys factor and the barrier can't be trusted. The hole is taken from its band's edge, though by this method it first traps itself in this crystal, by 0.43 eV, which would lower the zero-phonon line by as much. In our tests in GaN, this method's emission peaks were 0.15 to 0.9 eV too low.", "O₂ is taken as no richer than at 1000 K and 1 bar, and all else is at 0 K. With the Fermi level less than 1.26 eV below the conduction-band bottom its energy is below zero, so it would form until it had pushed the Fermi level back.", "The level (+2/+1) lies inside r²SCAN's own valence band, and would leave the gap if it moved with that edge to HSE06's. By this method, the last hole at a charge of +2 is bound hardly more deeply, if at all, than one that traps itself in the perfect crystal, which gains 0.43 eV with its self-interaction avoided. So it may belong or pass to the host, and that charge may not be stable. Each charge's spin was chosen at a k-point that splits degenerate levels, and in PBEsol unless another came close there, so a higher one may be the true one. Only its likeliest places were calculated, so a lower one may have been missed. Only the nearest neighbours are listed, so longer bonds may be left out. HSE06 often makes so wide a gap too narrow, by a few tenths of an eV or, in the widest, by over 2 eV, so levels may lie further from one edge or both than is given, and one just inside the true gap may be missed. The edges' error also passes into the formation energies of charged states, and of those with a shallow or localised carrier.", "The remaining notes are on the crystal's structure and ground state.", "Learned potentials relaxed some other structures of this formula and put them higher, and DFT didn't calculate them, so one may still be lower."]}, "run_times": {"this_property": ["Our DFT code, r²SCAN single point (8 atoms, 128 k-points): 4 s on 4 vCPUs (Intel Xeon 6975P-C).", "Our DFT code, HSE06 single point with band energies (8 atoms, 75 k-points, bands at 2 k-points): 14 s on 16 vCPUs (Intel Xeon).", "Our DFT code, r²SCAN single point with band energies (8 atoms, 245 k-points, bands at 4 k-points): 10 s on 4 vCPUs (Intel Xeon).", "Our DFT code, r²SCAN DFPT Γ-point phonons, permittivity and Born charges with their ground state (8 atoms, 128 k-points, further k-points of its own for the field's response): 22 s on 4 vCPUs (AMD EPYC).", "pydefect, finite-size charge corrections, 20 runs: 2 to 4 s each on 4 vCPUs (AMD EPYC), summing to 63 s.", "Our DFT code, r²SCAN single point, 6 runs (1 k-point): from 26 s (97 atoms) to 2.3 min (97 atoms, spin-polarised, charged cell) on 4 vCPUs (Intel Xeon), summing to 7.2 min.", "Its runs, timed or not, include those on the perfect crystal, and any on an element, but not those behind its hull of competing phases."]}}